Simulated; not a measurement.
{"formula": "BiSb3Te6", "space_group": "P2_1/m", "property": "dielectric response", "method": {"name": "r²SCAN perturbation theory for the field, and r²SCAN+rVV10 finite displacements for the vibrations, at 0 K", "program": "dft", "known_error": "In our tests of r²SCAN on salts of Pb or Bi, without spin–orbit coupling, the static permittivity was typically 17% from the measured one and up to 68% (12 crystals), and the electronic permittivity was typically 26% too low where it was over 10 (6 crystals)."}, "notes": ["The indices and the reflectance, at normal incidence, hold well below the gap and above the vibrations, and the polarisability is by Clausius and Mossotti's relation. A single permittivity is a mean over directions, and the single index and the reflectance follow from the mean electronic permittivity. The principal indices are listed lowest first, and the birefringence is their spread.", "Tensors have x along a and y in the plane of a and b, and a Born tensor is that of the atom at its site's listed position, with a row for each direction of the field. An element's sites are numbered in the structure's order.", "The listed frequencies are harmonic, at Γ and transverse, with each degenerate set given once. Stability away from Γ wasn't calculated.", "The remaining notes are on the crystal's structure and ground state.", "Without spin–orbit coupling, the gap in r²SCAN+rVV10 of a compound of Pb, Bi or Po can be far wider than the real one, as it is in PbTe and Bi₂Te₃.", "With spin–orbit coupling a gap in r²SCAN+rVV10 is usually too narrow, so it needn't be nearer the real one than the gap without."], "caution": "Some of these results are doubtful; see the notes after them.", "values": {"static_permittivity": 65.9, "electronic_permittivity": 22.7, "ionic_permittivity": 43.2, "refractive_index": 4.76, "principal_refractive_indices": [4.083, 4.918, 5.207], "birefringence": 1.124, "reflectance_below_the_gap": 0.426, "electronic_polarisability_Å3_per_formula_unit": 72.8, "static_permittivity_tensor": [[81.5, 0, 10.1], [0, 82.3, 0], [10.1, 0, 33.8]], "electronic_permittivity_tensor": [[22.8, 0, 2.9], [0, 27.1, 0], [2.9, 0, 18.1]], "born_charges_e": [{"site": "Bi", "mean": 5.93, "tensor": [[8.41, 0, -0.91], [0, 6.84, 0], [0.49, 0, 2.54]]}, {"site": "Sb1", "mean": 5.35, "tensor": [[6.26, 0, 1.25], [0, 7.08, 0], [1.34, 0, 2.7]]}, {"site": "Sb2", "mean": 5.17, "tensor": [[4.41, 0, 0.37], [0, 6.88, 0], [0.79, 0, 4.2]]}, {"site": "Sb3", "mean": 3.52, "tensor": [[2.64, 0, 1.58], [0, 4.87, 0], [1.35, 0, 3.05]]}, {"site": "Te1", "mean": -2.4, "tensor": [[-3.39, 0, 0.36], [0, -2.71, 0], [-0.15, 0, -1.09]]}, {"site": "Te2", "mean": -2.93, "tensor": [[-3.49, 0, 0.55], [0, -4.32, 0], [-0.52, 0, -0.98]]}, {"site": "Te3", "mean": -3.64, "tensor": [[-3.82, 0, -0.05], [0, -3.81, 0], [-0.01, 0, -3.29]]}, {"site": "Te4", "mean": -4.16, "tensor": [[-4.93, 0, -1.06], [0, -5.0, 0], [-1.74, 0, -2.55]]}, {"site": "Te5", "mean": -2.98, "tensor": [[-2.4, 0, -1.28], [0, -4.27, 0], [-1.25, 0, -2.26]]}, {"site": "Te6", "mean": -3.87, "tensor": [[-3.7, 0, -0.82], [0, -5.58, 0], [-0.29, 0, -2.32]]}], "infrared_active_frequencies_cm-1": [18, 20, 29, 37, 41, 47, 48, 63, 71, 74, 75, 80, 92, 96, 97, 101, 103, 106, 111, 117, 119, 133, 138, 148, 159, 162, 170], "permittivity_that_each_adds": [1.73, 4.21, 1.68, 8.47, 1.26, 0.68, 0.01, 2.52, 0.88, 0.32, 12.4, 0.83, 3.52, 0.01, 1.42, 0.27, 0.44, 0.07, 0.31, 0.28, 0.77, 0.18, 0.44, 0.16, 0.15, 0.08, 0.09], "other_optical_frequencies_cm-1": [26, 28, 30, 39, 41, 46, 48, 50, 58, 63, 65, 78, 79, 81, 84, 88, 95, 96, 105, 106, 108, 119, 119, 121, 123, 137, 149, 158, 163, 168], "highest_polar_longitudinal_frequency_cm-1": 173}, "structure": {"cell": {"a": 12.607, "b": 4.279, "c": 13.454, "beta": 106.85}, "sites": [["Bi", "2e", 0.1698, 0.25, 0.4765], ["Sb", "2e", 0.3565, 0.25, 0.9419], ["Sb", "2e", 0.5819, 0.25, 0.6393], ["Sb", "2e", 0.9349, 0.25, 0.1613], ["Te", "2e", 0.1313, 0.25, 0.9904], ["Te", "2e", 0.2493, 0.25, 0.2864], ["Te", "2e", 0.5726, 0.25, 0.8914], ["Te", "2e", 0.6163, 0.25, 0.4386], ["Te", "2e", 0.7408, 0.25, 0.226], ["Te", "2e", 0.9927, 0.25, 0.6297]], "relaxed_in": "r²SCAN+rVV10", "starting_structure": "a calculated one from the Alexandria database"}, "ground_state": {"method": "r²SCAN+rVV10", "program": "dft", "energy_above_hull_meV_per_atom": 38, "magnetic_order": "none"}, "notes_on_the_results": {"notes": ["The least direct gap is only 0.67 eV in r²SCAN+rVV10, whose gaps are usually too narrow, and spin–orbit coupling is left out, so the electronic permittivity and the figures that follow from it may be far off.", "Of the 43.2 that the ions add to the mean permittivity, 12.4 comes from the vibration at 75 cm⁻¹ (kinetic energy 50% Te and 43% Sb), 8.47 from that at 37 cm⁻¹ (51% Te, 26% Sb and 23% Bi) and 4.21 from that at 20 cm⁻¹ (58% Te, 22% Bi and 20% Sb). The lowest vibration that adds 0.1 or more is at 18 cm⁻¹ (57% Te and 37% Sb), and adds 1.73. The polar vibrations' mean frequency, weighted by what each adds and taken over inverse squares, is 39 cm⁻¹.", "The lowest optical vibration's kinetic energy is 57% Te and 37% Sb, and the highest one's 62% Sb and 38% Te.", "The lowest frequency is too near zero to tell whether the crystal would distort, since for such a vibration a real one under 20 cm⁻¹ can't be told from an imaginary one.", "Spin–orbit coupling closes the gap in r²SCAN+rVV10, so these values, which leave it out, may be far off.", "The structure's symmetry forbids piezoelectricity.", "The remaining notes are on the crystal's structure and ground state.", "The crystal lies 38 meV per atom above another structure of this formula, one from the Materials Project in space group Cm."]}, "run_times": {"this_property": ["r²SCAN+rVV10 finite-difference Γ-point phonons with their ground state, 2 runs (20 atoms): 18 min (56 k-points) and 69 min (224 k-points) on 16 vCPUs (Intel Xeon).", "r²SCAN DFPT permittivity and Born charges with their ground state (20 atoms, 56 k-points, 336-point k-mesh for the density and further k-points of its own for the field's response): 30 min on 32 vCPUs (Intel Xeon).", "Together these used 39 vCPU-hours."]}}